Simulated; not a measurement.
{"formula": "Sr5P3", "space_group": "P6_3/mcm", "property": "magnetic moments under pressure", "method": {"name": "r²SCAN+rVV10, from cells of slightly less and more volume with the shape and atoms relaxed, at 0 K", "program": "dft", "known_error": "In our tests of r²SCAN on three strongly magnetic metals, the net moment's fall with pressure was within 12% of the measured one in two of them, but three times too small in YFe₂, and in 29 crystals whose d ln m/d ln V was 1 or more, another meta-GGA found no magnetic order in half, and typically differed by a factor of two in the rest."}, "caution": "Some of these results are doubtful; see the notes after them.", "structure": {"cell": {"a": 8.774, "c": 7.097}, "sites": [["Sr", "4d", "1/3", "2/3", 0], ["Sr", "6g", 0.2562, 0, 0.25], ["P", "6g", 0.609, 0, 0.25]], "relaxed_in": "r²SCAN+rVV10", "starting_structure": "a calculated one, made by putting other elements into a structure from the Materials Project or the Crystallography Open Database and relaxing it with the learned potential PET-OMat"}, "values": {"log_moment_slope_with_log_volume": -0.08, "hydrostatic_bulk_modulus_GPa": 38.4}, "ground_state": {"method": "r²SCAN+rVV10", "program": "dft", "energy_above_hull_meV_per_atom": 0, "magnetic_order": "ferromagnetic", "kind_of_order_is_decided_in_this_method": false}, "notes_on_the_results": {"notes": ["With 2% less and more volume (steps of 0.02 in ln V), and the shape and atoms relaxed, in the same magnetic order, the pressure changes by +0.80 and −0.73 GPa, which is a bulk modulus of 38.4 GPa. Each 1% of volume changes a by 0.19% and c by 0.62%.", "The integral of the spin density's size, which is 0.13 μB per atom, changes by +0.15% when squeezed and by −0.18% when stretched, so d ln m/d ln V is −0.08. The net moment changes by +0.004 and −0.004 μB per formula unit.", "Its elastic constants didn't settle whether the structure is mechanically stable, and these results are for it with its symmetry kept.", "The remaining notes are on the crystal's structure and ground state.", "Learned potentials relaxed some other structures of this formula and put them higher, and DFT didn't calculate them, so one may still be lower.", "The magnetic order is undecided, since a rougher run with opposed spins, which are slight within the atomic spheres, ended near or below parallel spins and wasn't followed up. DFT often gives a metal weak moments that the real one lacks, so this one's may not be real.", "The ground state's bands, in r²SCAN+rVV10, touch or overlap only slightly, and that functional can close a real gap."]}, "run_times": {"this_property": ["r²SCAN+rVV10 relaxation in a fixed cell, 5 runs (16 atoms, 252 k-points, spin-polarised): from 20 s (1 step) to 40 s (3 steps) on 16 vCPUs (Intel Xeon), summing to 2.2 min."]}}